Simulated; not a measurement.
{"formula": "Rb2NaTiCl6", "space_group": "C2/m", "property": "effective masses", "method": {"name": "r²SCAN+U+rVV10 without spin–orbit coupling or phonons, as the bare bands' conductivity masses, averaged over each edge's carriers at 300 K", "program": "The DFT code and BoltzTraP2 26.3.1"}, "notes": ["A carrier's mass is the harmonic mean over directions.", "The distance to the next band is the least at one k-point, among the states within 0.1 eV of the edge.", "The moments are held in their order, which a real crystal may have lost at 300 K. Another order, even of nearly the same energy, can halve or double a heavy mass.", "Values are capped at 50 mₑ. A heavier mass is only rough, and the interpolation's noise can make it far too light.", "These masses can depend strongly on the U, and with the same U two codes differed by a quarter in one of our tests. Real carriers in such a crystal may hop as small polarons, which are left out.", "The remaining notes are on the crystal's structure and ground state.", "In our tests on five chlorides and bromides, the gap in r²SCAN with a U was up to 1.5 eV too narrow.", "r²SCAN+U+rVV10 can choose the wrong magnetic order, or give one to a crystal that really has none.", "A U can give moments to a compound with one d electron that really has none, as it does the metal SrVO₃, and VO₂, whose ions really pair.", "With a U, an order of the d orbitals can distort a crystal far more than it really does."], "caution": "Some of these results are doubtful; see the notes after them.", "values": {"electron_mass_mₑ": 10, "electron_masses_by_direction_mₑ": {"along b": 3.8, "at 24° from [101]": "over 50", "at 11° from [10−1]": "over 50"}, "electron_density_of_states_mass_mₑ": 7.8, "effective_density_of_conduction_states_at_300_K_per_cm3": 5.5e+20, "distance_to_the_next_conduction_band_of_its_spin_eV": 0.02, "hole_mass_mₑ": "over 50", "hole_masses_by_direction_mₑ": {"along b": 43, "at 14° from c": "over 50", "at 14° from the normal to the bc plane": "over 50"}, "hole_density_of_states_mass_mₑ": 17, "effective_density_of_valence_states_at_300_K_per_cm3": 1.8e+21, "distance_to_the_next_valence_band_of_its_spin_eV": 1.57}, "structure": {"cell": {"a": 12.219, "b": 7.015, "c": 6.402, "beta": 90.69}, "sites": [["Rb", "4i", 0.3323, 0, 0.7146], ["Na", "2a", 0, 0, 0], ["Ti", "2c", 0, 0, 0.5], ["Cl", "4i", 0.1642, 0, 0.282], ["Cl", "8j", 0.0816, 0.2468, 0.7191]], "relaxed_in": "r²SCAN+U+rVV10 (U = 1.4 eV on Ti)", "starting_structure": "a calculated one, made by putting other elements into a structure from the Materials Project or the Crystallography Open Database and relaxing it with the learned potential PET-OMat"}, "ground_state": {"method": "r²SCAN+U+rVV10", "program": "dft", "energy_above_hull_meV_per_atom": 7, "magnetic_order": "antiferromagnetic", "kind_of_order_is_decided_in_this_method": false}, "notes_on_the_results": {"notes": ["Electrons: 3.78 mₑ along b, 51 at 24° from [101] and 110 at 11° from [10−1], with a harmonic mean of 10.2. Their density-of-states mass, with all bands and valleys, is 7.79 mₑ. At the edge's own wavevector, the next band of its spin lies 0.14 eV higher. Among the states within 0.1 eV of the edge, that vertical distance falls to about 0.02 eV.", "Holes: 43.0 mₑ along b, 120 at 14° from c and 160 at 14° from the normal to the bc plane, with a harmonic mean of 79. Their density-of-states mass, with all bands and valleys, is 17.0 mₑ. At the edge's own wavevector, the next band of its spin lies 1.90 eV lower. Among the states within 0.1 eV of the edge, that vertical distance falls to about 1.57 eV.", "The magnetic cell is twice as large as the crystal's primitive cell. That folds the bands, so the next band can be the same one, brought from another wavevector.", "The remaining notes are on the crystal's structure and ground state.", "The crystal's relaxation began in space group P-3m1 with 10 atoms in the primitive cell, and didn't keep that symmetry.", "The magnetic order is undecided, since the lowest states are too close to rank with confidence.", "The gap depends on the order: in r²SCAN+U+rVV10 and on the same k-points, another state, with a net moment of 1.0 μB per formula unit, has a gap that is 0.18 eV narrower."], "on_the_method": {"known_error": "We have no test on magnets or on bands as narrow as its electrons' and holes', whose masses depend strongly on the functional and the U, and whose real carriers often hop as small polarons."}}, "run_times": {"this_property": ["r²SCAN+U+rVV10 single point with band energies, 4 runs (20 atoms, 81 k-points, spin-polarised): from 47 s (bands at 32 k-points) to 1.9 min (bands at 320 k-points) on 16 vCPUs (Intel Xeon), summing to 5.6 min.", "BoltzTraP2, band interpolation and Boltzmann transport (20 atoms, 6 bands, 88 irreducible k-points): 4 s on 4 vCPUs (AMD EPYC).", "Together these used 90 vCPU-minutes."]}}